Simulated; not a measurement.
{"material": "amorphous SiO₂/largely crystalline HfO₂ with an oxide layer of 75% Ho and 25% U", "family": "dipole layers between amorphous silica and largely crystalline hafnia", "design": {"dopant": "U", "codopant": "Ho", "share": 75}, "added_cations_1e14_per_cm2": {"Ho": 5.44, "U": 1.81}, "method": "Learned potentials made this structure. NEP89 quenched the two films, and PET-MAD relaxed them, and then, with every mass set to 25 u, melted the middle of the stack at 5000 K, held it at 3200 K for 4.5 ps, cooled it to 1400 K in 9 ps and then to 100 K, and relaxed it. r²SCAN in our DFT code at 500 eV (PAW, Γ point, dipole correction) then relaxed it for up to 12 steps, towards 0.12 eV/Å. Atoms tagged 0 stayed where the potentials put them, and those tagged 2 moved as one body. The undoped stacks' and crystalline oxides' values were calculated beforehand in our DFT code, with the same PAW files. A threshold shift is the vacuum step of a blank, which is the same stack with a layer of HfO₂, less this stack's. The learned potential is poor for open 4f shells, so it melted Y in place of Ho, and only the DFT relaxation tells the two apart. There Ho is trivalent, with its 4f electrons held in the core, so their levels are left out of the gap.", "check_against_measurements": "This method missed its check: for six elements, differences between mean shifts were 0.32 V off, where 0.25 was allowed and predicting no change gives 0.44. That supports a large change's direction, and not its size. The other quantities are unchecked. No measured shift was compared for Ho. No measured shift was compared for U.", "limits": "There is no silicon channel, gate metal or fixed charge, and the layer was put at the interface by hand. The potentials have no explicit long-range electrostatics. PET-MAD's energies favour large dipoles more than r²SCAN's do, so it probably exaggerates differences between layers. The slab's free faces can set its gap. The melt's height is fixed by an assumed volume for each oxide, which the added thickness mostly repeats.", "note": "This is one small glass. Its step scatters from glass to glass by 0.6 to 1.2 V, depending on the layer, so only the mean of many is a prediction. A state's shares are as our DFT code divides it among the atoms, and another division would give other shares.", "caution": "Some of these results are doubtful; see the notes after them.", "zero_of_the_shifts": "The blank only adds HfO₂ to HfO₂, which should shift nothing, yet its vacuum step lies 0.26 ± 0.05 V from that of the stack with no layer, for an unknown cause. So the zero of these shifts is unsure by about that much, and those from the blank were mostly more negative than the measured ones. This layer's mean shift is negative from the blank and positive from the stack with no layer, so the calculation doesn't show which way it moves a threshold.", "threshold_shift_of_all_cells_V": {"mean": -0.225, "standard_error": 0.073, "cells": 126, "mean_from_the_stack_with_no_layer": 0.042}, "r2SCAN": {"vacuum_step_hafnia_less_silica_eV": -2.611, "slab_gap_eV": 1.121, "highest_filled_state_shares": {"O": 0.95, "Si": 0.03, "Hf": 0.0, "Ho": 0.02, "U": 0.0}, "lowest_empty_state_shares": {"O": 0.1, "Si": 0.0, "Hf": 0.0, "Ho": 0.0, "U": 0.89}, "threshold_shift_V": 0.667, "largest_force_left_eV_per_angstrom": 0.072, "dopants": {"Ho": {"effective_coordination_number": 5.66, "oxygen_bond_angstrom": 2.252, "share_of_its_oxygens_on_Si": 0.53, "share_of_its_oxygens_on_Hf": 0.5}, "U": {"effective_coordination_number": 3.7, "oxygen_bond_angstrom": 1.964, "share_of_its_oxygens_on_Si": 0.25, "share_of_its_oxygens_on_Hf": 0.62}}, "Si_O_Si_bridges": 40, "oxygens_on_one_Si": 16, "O_O_bonds": 0}, "structure_from_the_learned_potentials": {"cell_angstrom": [10.5, 10.5, 30.0], "elements": "O O O O O Si Si O Si Si Si Si O O O O O O Si O O O Si O Si Si O Si Si O O O O O O Si O O O O Si O O O O Si Si Si O O O Si Si Si O O O O O O O Si O O O Si O O Si Si O O Hf Hf O Hf Hf O Hf O O O O O Hf O O O O Hf O O Hf Hf Hf Hf Hf O Hf O O Hf Hf O O O O O O O O Hf O O Hf O Hf O O O O O Hf O O Hf O O O O O Hf O O O O Hf O Hf O O O Hf O Ho O Ho O O U O O Ho O O O O O O Ho O Ho U Ho O O O", "tags": "11100010101011010011110001001100010111001110101101010011110111000111000021212112221112111112212111112221211122222222222121111112212221112112122211111111111111111111111", "positions_angstrom": [[7.667, 0.4, 10.639], [0.93, 8.007, 9.484], [8.869, 0.743, 13.119], [3.056, 2.138, 5.592], [9.836, 2.84, 7.885], [6.588, 8.017, 8.842], [1.161, 5.872, 12.86], [6.633, 6.939, 7.637], [2.531, 8.205, 9.466], [5.746, 5.693, 7.149], [6.314, 3.689, 11.561], [9.728, 3.36, 6.33], [9.732, 9.518, 10.699], [4.524, 8.141, 12.977], [7.892, 8.933, 8.687], [2.658, 2.586, 16.843], [4.562, 0.267, 6.759], [6.863, 2.815, 7.825], [7.781, 6.374, 11.084], [0.925, 3.485, 14.923], [6.265, 10.303, 12.919], [6.62, 7.283, 10.331], [1.737, 2.535, 6.426], [1.404, 1.349, 7.502], [3.181, 6.99, 7.005], [0.16, 6.658, 9.973], [0.522, 5.616, 8.834], [4.098, 9.515, 7.626], [9.149, 0.622, 14.838], [9.183, 7.49, 15.294], [2.936, 9.624, 8.778], [5.341, 8.984, 8.515], [10.031, 4.957, 6.456], [2.215, 9.683, 12.835], [1.696, 6.51, 6.604], [2.959, 8.276, 12.529], [3.061, 8.081, 10.955], [6.416, 8.073, 14.552], [3.284, 7.019, 8.64], [5.412, 4.876, 8.511], [5.495, 9.178, 13.84], [0.542, 1.594, 10.004], [8.087, 6.781, 12.664], [1.871, 3.975, 7.194], [5.452, 4.516, 12.634], [6.883, 3.196, 6.23], [2.002, 3.165, 13.752], [4.022, 3.18, 15.958], [3.531, 8.483, 6.503], [7.673, 5.361, 14.802], [0.426, 2.668, 5.47], [8.79, 6.346, 14.137], [5.512, 3.273, 8.625], [0.095, 1.511, 8.457], [0.81, 6.113, 11.33], [7.447, 4.777, 11.024], [1.517, 1.807, 13.075], [2.154, 7.084, 13.295], [6.562, 4.777, 6.101], [7.138, 4.406, 18.658], [6.958, 2.346, 12.286], [8.705, 10.041, 9.588], [9.449, 0.382, 8.36], [4.343, 6.039, 6.425], [8.344, 2.953, 5.622], [7.409, 0.786, 12.214], [5.573, 3.03, 10.229], [9.08, 6.703, 10.18], [0.892, 5.282, 7.296], [4.426, 1.811, 6.383], [4.299, 2.592, 7.806], [5.72, 2.302, 5.535], [7.449, 1.899, 24.1], [0.472, 2.928, 20.46], [2.196, 0.755, 24.519], [0.458, 8.268, 20.376], [3.949, 1.906, 24.1], [5.855, 1.76, 20.673], [9.219, 0.352, 19.184], [2.194, 6.009, 24.527], [0.446, 3.159, 22.521], [9.196, 8.448, 24.469], [5.656, 9.539, 20.817], [3.601, 7.163, 18.509], [4.064, 3.057, 20.375], [5.701, 0.755, 24.523], [9.312, 4.466, 17.17], [5.64, 7.073, 20.194], [5.678, 9.844, 17.25], [7.359, 3.057, 20.354], [0.236, 1.848, 18.434], [0.444, 5.684, 22.713], [3.944, 7.159, 24.097], [4.103, 8.728, 17.004], [9.197, 9.816, 22.991], [5.594, 5.96, 18.527], [7.448, 8.162, 20.366], [4.033, 4.597, 18.915], [9.118, 5.622, 19.048], [9.195, 7.062, 20.55], [9.194, 6.007, 24.53], [0.446, 1.902, 24.1], [5.698, 9.82, 22.994], [7.862, 10.37, 15.387], [5.696, 6.011, 24.527], [2.164, 1.922, 20.45], [9.248, 2.028, 15.715], [2.278, 4.38, 20.84], [7.449, 0.434, 22.702], [5.696, 3.197, 24.474], [9.197, 3.194, 24.483], [2.196, 9.822, 22.991], [2.193, 8.45, 24.463], [0.446, 8.41, 22.51], [7.447, 7.156, 24.099], [0.446, 0.437, 22.705], [9.196, 4.566, 23.008], [7.456, 3.156, 22.521], [5.693, 8.451, 24.469], [3.917, 9.617, 18.896], [3.947, 8.411, 22.511], [2.106, 7.03, 20.557], [2.236, 5.617, 19.092], [0.293, 7.016, 18.524], [2.208, 9.527, 20.897], [5.725, 0.351, 19.143], [9.246, 9.596, 20.848], [7.451, 8.406, 22.513], [3.945, 5.683, 22.714], [7.536, 9.647, 19.024], [3.95, 0.437, 22.707], [5.696, 4.571, 23.005], [2.198, 3.196, 24.475], [5.731, 4.274, 20.911], [9.031, 4.39, 20.734], [1.836, 7.59, 16.01], [0.445, 7.158, 24.097], [7.617, 6.962, 18.52], [3.808, 8.268, 20.408], [9.195, 0.75, 24.521], [9.221, 1.808, 20.572], [7.448, 5.683, 22.713], [2.194, 4.569, 23.004], [3.948, 3.159, 22.518], [2.443, 0.374, 14.679], [1.735, 5.08, 17.109], [2.285, 0.663, 18.68], [2.337, 9.944, 16.738], [4.359, 9.718, 14.929], [0.6, 3.511, 16.914], [4.234, 1.704, 18.852], [5.49, 7.122, 16.847], [7.474, 2.96, 16.734], [0.516, 9.719, 18.948], [5.425, 2.483, 16.307], [10.296, 5.777, 13.738], [7.526, 1.667, 18.579], [0.472, 4.408, 19.09], [2.082, 4.529, 12.925], [0.443, 0.407, 11.722], [0.131, 10.337, 14.962], [7.364, 8.557, 16.502], [0.378, 8.488, 16.591], [5.572, 5.859, 14.297], [9.376, 9.385, 17.237], [4.327, 4.749, 15.745], [3.396, 2.606, 14.473]]}, "structure_after_r2SCAN": {"cell_angstrom": [10.5, 10.5, 30.0], "elements": "O O O O O Si Si O Si Si Si Si O O O O O O Si O O O Si O Si Si O Si Si O O O O O O Si O O O O Si O O O O Si Si Si O O O Si Si Si O O O O O O O Si O O O Si O O Si Si O O Hf Hf O Hf Hf O Hf O O O O O Hf O O O O Hf O O Hf Hf Hf Hf Hf O Hf O O Hf Hf O O O O O O O O Hf O O Hf O Hf O O O O O Hf O O Hf O O O O O Hf O O O O Hf O Hf O O O Hf O Ho O Ho O O U O O Ho O O O O O O Ho O Ho U Ho O O O", "tags": "11100010101011010011110001001100010111001110101101010011110111000111000021212112221112111112212111112221211122222222222121111112212221112112122211111111111111111111111", "positions_angstrom": [[7.685, 0.598, 10.423], [0.863, 8.083, 9.272], [8.936, 1.001, 12.796], [3.056, 2.138, 5.592], [9.836, 2.84, 7.885], [6.588, 8.017, 8.842], [1.129, 5.963, 12.691], [6.633, 6.939, 7.637], [2.468, 8.21, 9.389], [5.746, 5.693, 7.149], [6.318, 3.812, 11.448], [9.728, 3.36, 6.33], [9.641, 9.512, 10.705], [4.535, 8.199, 12.813], [7.892, 8.933, 8.687], [2.773, 3.039, 16.374], [4.562, 0.267, 6.759], [6.863, 2.815, 7.825], [7.791, 6.387, 10.933], [1.094, 3.333, 14.392], [6.265, 10.485, 12.549], [6.566, 7.313, 10.341], [1.737, 2.535, 6.426], [1.404, 1.349, 7.502], [3.181, 6.99, 7.005], [0.065, 6.777, 9.817], [0.522, 5.616, 8.834], [4.098, 9.515, 7.626], [9.219, 0.978, 14.484], [9.282, 7.684, 14.988], [2.936, 9.624, 8.778], [5.341, 8.984, 8.515], [10.031, 4.957, 6.456], [2.205, 9.687, 12.782], [1.696, 6.51, 6.604], [2.927, 8.287, 12.454], [2.912, 8.046, 10.898], [6.588, 8.358, 14.15], [3.284, 7.019, 8.64], [5.412, 4.876, 8.511], [5.556, 9.366, 13.475], [0.525, 1.573, 10.0], [8.178, 6.76, 12.502], [1.871, 3.975, 7.194], [5.494, 4.736, 12.462], [6.883, 3.196, 6.23], [2.197, 3.26, 13.184], [4.143, 3.566, 15.471], [3.531, 8.483, 6.503], [7.697, 5.503, 14.681], [0.426, 2.668, 5.47], [8.875, 6.43, 13.983], [5.512, 3.273, 8.625], [0.095, 1.511, 8.457], [0.561, 6.476, 11.31], [7.491, 4.796, 10.843], [1.909, 1.864, 12.493], [2.182, 7.074, 13.235], [6.562, 4.777, 6.101], [7.303, 4.873, 18.067], [6.984, 2.526, 12.224], [8.687, 10.07, 9.541], [9.449, 0.382, 8.36], [4.343, 6.039, 6.425], [8.344, 2.953, 5.622], [7.439, 0.996, 11.968], [5.531, 3.041, 10.225], [8.976, 6.748, 9.908], [0.892, 5.282, 7.296], [4.426, 1.811, 6.383], [4.299, 2.592, 7.806], [5.72, 2.302, 5.535], [7.58, 2.456, 23.503], [0.585, 3.411, 19.888], [2.327, 1.312, 23.922], [0.563, 8.734, 19.826], [4.08, 2.463, 23.503], [5.968, 2.294, 20.084], [9.323, 0.867, 18.601], [2.324, 6.566, 23.93], [0.577, 3.716, 21.924], [9.327, 9.006, 23.872], [5.815, 10.077, 20.229], [3.732, 7.583, 18.019], [4.183, 3.527, 19.79], [5.832, 1.312, 23.926], [9.498, 4.875, 16.626], [5.768, 7.597, 19.674], [5.796, 10.197, 16.738], [7.489, 3.541, 19.764], [0.399, 2.256, 17.93], [0.575, 6.241, 22.116], [4.075, 7.716, 23.5], [4.204, 9.089, 16.532], [9.328, 10.374, 22.394], [5.73, 6.363, 18.088], [7.584, 8.674, 19.797], [4.13, 5.028, 18.323], [9.26, 6.084, 18.455], [9.342, 7.557, 19.972], [9.325, 6.564, 23.933], [0.577, 2.459, 23.503], [5.829, 10.377, 22.397], [7.943, 10.718, 15.02], [5.827, 6.568, 23.93], [2.294, 2.442, 19.944], [9.311, 2.406, 15.317], [2.394, 4.91, 20.254], [7.58, 0.991, 22.105], [5.827, 3.754, 23.877], [9.328, 3.751, 23.886], [2.326, 10.38, 22.394], [2.324, 9.007, 23.866], [0.576, 8.967, 21.913], [7.578, 7.713, 23.502], [0.576, 0.994, 22.108], [9.327, 5.123, 22.411], [7.587, 3.714, 21.924], [5.824, 9.008, 23.872], [4.052, 10.046, 18.363], [4.078, 8.968, 21.914], [2.213, 7.529, 19.994], [2.345, 6.084, 18.519], [0.453, 7.433, 17.954], [2.331, 10.076, 20.281], [5.858, 0.838, 18.533], [9.374, 10.118, 20.262], [7.582, 8.963, 21.916], [4.076, 6.24, 22.117], [7.686, 10.11, 18.418], [4.081, 0.994, 22.11], [5.827, 5.128, 22.408], [2.329, 3.754, 23.878], [5.866, 4.835, 20.271], [9.185, 4.894, 20.135], [2.052, 8.018, 15.675], [0.576, 7.715, 23.5], [7.738, 7.418, 18.013], [3.942, 8.728, 19.86], [9.326, 1.307, 23.924], [9.329, 2.305, 20.014], [7.579, 6.24, 22.116], [2.324, 5.127, 22.406], [4.079, 3.716, 21.921], [2.622, 0.697, 14.286], [1.811, 5.466, 16.471], [2.393, 1.014, 18.319], [2.409, 10.356, 16.315], [4.447, 9.988, 14.529], [0.746, 3.866, 16.334], [4.305, 2.116, 18.322], [5.597, 7.464, 16.374], [7.588, 3.555, 16.13], [0.611, 10.108, 18.345], [5.553, 2.923, 15.87], [10.355, 5.72, 13.695], [7.652, 2.155, 18.029], [0.626, 4.846, 18.488], [2.04, 4.645, 12.418], [0.432, 0.37, 11.669], [0.224, 10.722, 14.527], [7.48, 8.898, 16.084], [0.552, 8.916, 16.152], [5.645, 6.216, 13.965], [9.502, 9.74, 16.689], [4.338, 5.139, 15.26], [3.595, 2.884, 14.009]]}, "notes_on_the_results": {"known_limit": "Where our DFT code holds a lanthanide's 4f shell in the core, it uses pslibrary's PAW files with an added f projector. That projector was set by agreement with VASP, so a repeat in VASP isn't wholly independent. "}, "run_times": ["melt and quench of 2 cells with the learned potential PET-MAD, 64 runs (167 atoms): 2,405 to 5,706 s each on 4 vCPUs (AMD EPYC, Intel Xeon).", "r²SCAN relaxation in our DFT code, 128 runs (167 atoms): 357 to 2,439 s each on 16 vCPUs (AMD EPYC, Intel Xeon).", "HSE06 single point in our DFT code, 4 runs (167 atoms): 671 to 1,507 s each on 16 vCPUs (AMD EPYC, Intel Xeon)."]}